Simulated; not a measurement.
{"formula": "BeSiAsP", "space_group": "Cc", "property": "point defect", "of": {"defect": "P on As's site"}, "method": {"name": "r²SCAN supercell at one k-point, searched from several starting structures in PBEsol, corrected for its size, and set against HSE06's band edges", "program": "VASP 6.6.1, with our DFT code for the band edges and the permittivity, and pydefect 0.10.1 for the correction", "known_error": "This sort of defect wasn't checked systematically, but donors' levels deeper than 0.1 eV were 0.4 eV from measured ones on average, and anion vacancies' 0.6 eV; formation energies were 0.5 eV off for Schottky and Frenkel pairs, nearly all in halides, and a like calculation of neutral oxygen vacancies was 0.8 eV off."}, "notes": ["Charges from +2 to −2 were calculated, in a supercell of 48 atoms whose images lie 9.8 Å apart. There, at one mean-value k-point, away from Γ, VASP relaxed 13 defect structures with PBEsol, and then, with r²SCAN, the best at each charge that the defect held. A relaxation stops, often at its first step in the second functional, once it is predicted to gain under 4 meV more in the first or 8 meV in the second, and that gain is counted. One that runs out of steps may have up to 50 meV left. The size correction (after Kumagai and Oba) uses a static permittivity of 10.1 to 10.5 by axis.", "An electron that might trap itself beside it wasn't sought. Only the nearest neighbours are listed, so longer bonds may be left out.", "The remaining notes are on the crystal's structure and ground state.", "The gap in r²SCAN is typically 20 to 30% too narrow, by our tests."], "values": {"host_band_gap_eV": 1.71, "stable_charges": [0], "transition_levels": [], "formation_energy_with_fermi_level_at_valence_band_top_eV": {"0": -0.03}, "formation_energy_with_fermi_level_in_mid_gap_eV": -0.03, "growth_for_these_energies": {"favours_the_defect": "most", "chemical_potentials_from_elements_at_0_K_eV": {"P": -0.31, "As": 0.0}, "in_equilibrium_with": ["solid BeSiP₂ from the Materials Project"]}}, "structure": {"cell": {"a": 7.39, "b": 7.39, "c": 6.372, "beta": 125.22}, "sites": [["Be", "4a", 0, 0.133, 0], ["Si", "4a", 0.0134, 0.3807, 0.4999], ["As", "4a", 0.1241, 0.1164, 0.7501], ["P", "4a", 0.1392, 0.3685, 0.2499]], "relaxed_in": "r²SCAN", "starting_structure": "a calculated one from the Open Quantum Materials Database"}, "ground_state": {"method": "r²SCAN", "program": "our DFT code", "energy_above_hull_meV_per_atom": 4, "magnetic_order": "none"}, "notes_on_the_results": {"notes": ["Aligned by the mean electrostatic potential, HSE06's valence-band top lies 0.28 eV below r²SCAN's, and its conduction-band bottom 0.08 eV above r²SCAN's, whose gap is 1.35 eV with the supercell's settings. Unless it is said below, a deep level stays put while those edges move, so its depth changes by that edge's shift.", "The defect is neutral at every Fermi level, with no level in the gap.", "At a charge of 0, it has 2 Be at 2.20 Å and 2 Si at 2.27 Å, where As had 2 Be at 2.25 Å and 2 Si at 2.35 Å.", "These energies put the crystal 4 meV per atom above its competing phases of other formulas, which is within the functional's error, so it is taken as level with them, which narrows the chemical potentials' range or fixes them.", "When neutral it costs about nothing, so it mixes freely with the host."]}, "run_times": {"this_property": ["Our DFT code, r²SCAN single point (8 atoms, 75 k-points): 9 s on 4 vCPUs (AMD EPYC).", "Our DFT code, HSE06 single point with band energies, 2 runs (8 atoms, 5×5×5 k-mesh): 47 s (bands at 1 k-point) and 58 s (bands at 2 k-points) on 16 vCPUs (AMD EPYC).", "Our DFT code, r²SCAN single point with band energies (8 atoms, 128 k-points, bands at 4 k-points): 12 s on 4 vCPUs (AMD EPYC).", "Our DFT code, r²SCAN DFPT Γ-point phonons, permittivity and Born charges with their ground state (8 atoms, 147 k-points, 686-point k-mesh for the density and further k-points of its own for the field's response): 75 s on 16 vCPUs (AMD EPYC).", "pydefect, finite-size charge corrections, 12 runs: 2 s each on 4 vCPUs (Intel Xeon), summing to 24 s.", "Its runs, timed or not, include those on the perfect crystal, and any on an element, but not those behind its hull of competing phases."]}}